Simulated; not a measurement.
{"material": "amorphous SiO₂/largely crystalline HfO₂ with an oxide layer of 75% Gd and 25% Li", "family": "dipole layers between amorphous silica and largely crystalline hafnia", "design": {"dopant": "Gd", "codopant": "Li", "share": 25}, "added_cations_1e14_per_cm2": {"Gd": 5.44, "Li": 1.81}, "method": "Learned potentials made this structure. NEP89 quenched the two films, and PET-MAD relaxed them, and then, with every mass set to 25 u, melted the middle of the stack at 5000 K, held it at 3200 K for 4.5 ps, cooled it to 1400 K in 9 ps and then to 100 K, and relaxed it. r²SCAN in VASP at 420 eV (PAW, Γ point, dipole correction) then relaxed it for up to 12 steps, towards 0.12 eV/Å. Atoms tagged 0 stayed where the potentials put them, and those tagged 2 moved as one body. A threshold shift is the vacuum step of a blank, which is the same stack with a layer of HfO₂, less this stack's. The learned potential is poor for open 4f shells, so it melted Y in place of Gd, and only the DFT relaxation tells the two apart. There Gd is trivalent, with its 4f electrons held in the core, so their levels are left out of the gap. Our DFT code has no PAW file of Eu, Gd or Yb with 4f in the core, so VASP calculated these cells. The undoped ones are our DFT code's.", "check_against_measurements": "This method missed its check: for six elements, differences between mean shifts were 0.32 V off, where 0.25 was allowed and predicting no change gives 0.44. That supports a large change's direction, and not its size. The other quantities are unchecked. Measured with Gd alone, in other stacks: about −0.35 V from a cap of unknown dose, though +0.11 V without the gate's silicon overlayer (Caraveo-Frescas et al., Applied Physics Letters, 2012). No measured shift was compared for Li.", "limits": "There is no silicon channel, gate metal or fixed charge, and the layer was put at the interface by hand. The potentials have no explicit long-range electrostatics. PET-MAD's energies favour large dipoles more than r²SCAN's do, so it probably exaggerates differences between layers. The slab's free faces can set its gap. The melt's height is fixed by an assumed volume for each oxide, which the added thickness mostly repeats.", "note": "This is one small glass. Its step scatters from glass to glass by 0.6 to 1.2 V, depending on the layer, so only the mean of many is a prediction. A state's shares are of its weight inside VASP's PAW spheres, and another division would give other shares.", "zero_of_the_shifts": "The blank only adds HfO₂ to HfO₂, which should shift nothing, yet its vacuum step lies 0.26 ± 0.05 V from that of the stack with no layer, for an unknown cause. So the zero of these shifts is unsure by about that much, and those from the blank were mostly more negative than the measured ones.", "threshold_shift_of_all_cells_V": {"mean": -0.629, "standard_error": 0.085, "cells": 126, "mean_from_the_stack_with_no_layer": -0.366}, "r2SCAN": {"vacuum_step_hafnia_less_silica_eV": 0.062, "slab_gap_eV": 4.008, "highest_filled_state_shares": {"Si": 0.0, "O": 0.9, "Hf": 0.08, "Gd": 0.02, "Li": 0.0}, "lowest_empty_state_shares": {"Si": 0.27, "O": 0.46, "Hf": 0.11, "Gd": 0.13, "Li": 0.02}, "threshold_shift_V": -1.903, "largest_force_left_eV_per_angstrom": 0.202, "dopants": {"Gd": {"effective_coordination_number": 5.43, "oxygen_bond_angstrom": 2.312, "share_of_its_oxygens_on_Si": 0.39, "share_of_its_oxygens_on_Hf": 0.64}, "Li": {"effective_coordination_number": 2.41, "oxygen_bond_angstrom": 1.909, "share_of_its_oxygens_on_Si": 1.0, "share_of_its_oxygens_on_Hf": 0.0}}, "Si_O_Si_bridges": 42, "oxygens_on_one_Si": 12, "O_O_bonds": 0}, "structure_from_the_learned_potentials": {"cell_angstrom": [10.5, 10.5, 29.0], "elements": "Si O O O O Si Si O O O Si O Si O O Si Si O Si Si O O O O O O O Si O O Si O O O O O O O Si O Si Si O O Si O Si O O O O Si O O O O Si O O O Si O O Si O O Si O O Si Si Si O O O O Hf O O Hf Hf O O O O O Hf O O O O O Hf O O O Hf O O O O O O Hf O O Hf Hf Hf O O O O O Hf O O Hf Hf Hf O O Hf O O Hf O O O O Hf Hf O O Hf O Hf O Hf Hf O Hf Hf O O O Gd O O Gd O O Li Li O Gd O O Gd Gd Gd O", "tags": "111110100100100011010101010011010011110010011010100100100001111001011011112111211211121112121122212211112122121221111112222221212122112222122222111111111111111111", "positions_angstrom": [[8.01, 3.094, 12.803], [2.032, 7.534, 13.895], [2.15, 8.502, 11.455], [4.151, 9.052, 13.155], [8.481, 4.593, 13.121], [1.683, 9.349, 5.982], [9.435, 6.323, 9.7], [3.358, 4.165, 8.578], [4.925, 0.256, 5.74], [9.044, 7.183, 10.996], [9.61, 0.079, 6.167], [5.833, 0.377, 8.207], [1.906, 6.407, 16.597], [0.012, 7.313, 8.859], [5.95, 8.423, 5.411], [5.747, 9.278, 8.477], [7.595, 1.969, 10.018], [6.262, 6.32, 11.26], [7.364, 8.308, 6.255], [5.267, 2.9, 11.694], [2.105, 6.207, 7.826], [1.374, 2.998, 11.234], [8.967, 1.576, 5.989], [8.85, 2.259, 13.944], [4.511, 8.769, 7.531], [5.724, 9.142, 10.081], [7.072, 8.589, 7.838], [4.584, 9.181, 5.937], [7.702, 0.331, 10.205], [0.707, 4.956, 12.779], [1.116, 0.447, 8.288], [3.907, 2.162, 12.348], [8.209, 4.13, 6.679], [3.106, 8.949, 5.259], [7.596, 8.981, 12.024], [4.515, 4.324, 11.417], [6.065, 2.504, 10.283], [5.919, 0.435, 12.224], [8.014, 2.541, 6.911], [8.266, 6.064, 8.579], [9.069, 8.369, 12.135], [0.682, 6.831, 7.454], [0.907, 7.991, 6.376], [1.889, 0.573, 11.965], [3.072, 8.0, 12.743], [1.533, 2.036, 8.272], [6.621, 9.974, 11.203], [8.243, 2.182, 8.483], [1.752, 5.421, 10.422], [2.145, 10.183, 7.294], [6.48, 2.259, 6.503], [2.596, 1.92, 11.398], [10.131, 0.107, 7.724], [10.202, 5.732, 6.798], [6.368, 3.024, 12.886], [7.892, 6.78, 6.086], [8.597, 5.654, 7.029], [3.987, 2.076, 7.313], [8.492, 9.428, 5.847], [9.899, 4.866, 10.308], [4.773, 5.937, 11.119], [3.983, 6.312, 9.723], [8.44, 2.602, 11.267], [5.31, 1.259, 6.944], [0.48, 10.253, 5.288], [3.33, 1.822, 9.934], [3.064, 2.584, 8.511], [1.031, 10.235, 9.704], [3.754, 6.524, 12.356], [2.675, 5.5, 9.146], [1.229, 9.786, 11.25], [0.718, 4.5, 11.247], [1.707, 0.111, 17.872], [0.684, 6.004, 15.562], [1.922, 9.287, 21.927], [9.384, 8.522, 16.807], [8.694, 1.514, 15.881], [3.562, 0.041, 20.146], [8.921, 9.287, 21.925], [3.795, 9.882, 17.414], [2.056, 6.849, 19.649], [3.673, 8.96, 23.74], [3.672, 5.507, 20.04], [9.018, 5.459, 17.956], [0.025, 10.466, 19.999], [1.918, 1.314, 21.725], [0.102, 3.95, 18.436], [3.244, 5.741, 15.998], [1.754, 8.031, 16.889], [5.422, 4.035, 21.925], [7.21, 0.515, 20.134], [8.922, 4.039, 21.929], [5.479, 6.762, 19.515], [8.93, 0.403, 17.842], [3.671, 1.268, 23.68], [0.171, 6.52, 23.69], [3.673, 10.4, 22.209], [9.369, 7.824, 13.579], [7.172, 6.519, 23.685], [1.923, 4.038, 21.924], [0.202, 7.856, 19.349], [5.102, 9.106, 16.102], [5.564, 10.055, 18.41], [5.267, 1.207, 19.584], [0.174, 3.709, 23.739], [7.214, 5.435, 20.08], [5.421, 7.814, 23.315], [0.171, 10.402, 22.21], [7.255, 4.204, 17.976], [7.17, 3.709, 23.741], [0.367, 2.494, 19.776], [0.171, 8.962, 23.738], [8.919, 1.315, 21.729], [3.613, 2.716, 20.059], [1.642, 1.719, 16.063], [5.59, 5.522, 17.981], [3.225, 0.516, 15.589], [8.999, 1.351, 19.68], [8.901, 6.634, 19.56], [8.921, 7.815, 23.316], [8.923, 6.566, 21.731], [3.673, 6.518, 23.687], [5.421, 2.563, 23.315], [5.419, 1.314, 21.729], [0.171, 1.268, 23.682], [2.17, 1.476, 19.528], [7.17, 8.96, 23.74], [3.694, 7.866, 19.004], [5.419, 6.562, 21.732], [10.212, 2.963, 16.543], [8.922, 2.563, 23.315], [1.921, 7.816, 23.319], [5.932, 2.939, 18.743], [0.148, 5.343, 20.086], [0.172, 5.154, 22.216], [5.423, 9.285, 21.923], [3.673, 5.152, 22.214], [7.172, 1.267, 23.686], [0.054, 9.49, 18.122], [7.172, 5.15, 22.214], [1.92, 6.566, 21.734], [1.922, 2.563, 23.311], [7.173, 10.401, 22.212], [3.672, 3.709, 23.739], [3.906, 1.368, 17.959], [8.688, 3.154, 18.932], [3.906, 3.936, 18.327], [7.58, 3.179, 16.332], [0.118, 0.411, 15.582], [2.595, 5.257, 13.985], [1.692, 5.619, 18.05], [1.726, 3.242, 14.749], [7.707, 5.978, 12.191], [9.283, 9.952, 9.496], [7.217, 0.26, 15.494], [0.266, 8.452, 15.069], [1.905, 2.938, 17.817], [7.247, 7.773, 19.0], [7.121, 9.259, 17.135], [10.079, 4.262, 14.658], [5.092, 10.499, 14.333], [10.176, 9.492, 11.653]]}, "structure_after_r2SCAN": {"cell_angstrom": [10.5, 10.5, 29.0], "elements": "Si O O O O Si Si O O O Si O Si O O Si Si O Si Si O O O O O O O Si O O Si O O O O O O O Si O Si Si O O Si O Si O O O O Si O O O O Si O O O Si O O Si O O Si O O Si Si Si O O O O Hf O O Hf Hf O O O O O Hf O O O O O Hf O O O Hf O O O O O O Hf O O Hf Hf Hf O O O O O Hf O O Hf Hf Hf O O Hf O O Hf O O O O Hf Hf O O Hf O Hf O Hf Hf O Hf Hf O O O Gd O O Gd O O Li Li O Gd O O Gd Gd Gd O", "tags": "111110100100100011010101010011010011110010011010100100100001111001011011112111211211121112121122212211112122121221111112222221212122112222122222111111111111111111", "positions_angstrom": [[8.003, 3.138, 12.717], [2.096, 7.655, 13.727], [2.262, 8.56, 11.291], [4.331, 9.033, 12.914], [8.408, 4.644, 13.071], [1.683, 9.349, 5.982], [9.4, 6.372, 9.702], [3.358, 4.165, 8.578], [4.925, 0.256, 5.74], [8.975, 7.336, 10.904], [9.61, 0.079, 6.167], [5.833, 0.377, 8.207], [1.926, 6.467, 16.404], [0.012, 7.313, 8.859], [5.95, 8.423, 5.411], [5.747, 9.278, 8.477], [7.587, 1.995, 9.984], [6.302, 6.319, 11.207], [7.364, 8.308, 6.255], [5.271, 2.828, 11.642], [2.105, 6.207, 7.826], [1.33, 3.013, 11.203], [8.967, 1.576, 5.989], [8.894, 2.258, 13.761], [4.511, 8.769, 7.531], [5.739, 9.141, 10.076], [7.072, 8.589, 7.838], [4.584, 9.181, 5.937], [7.72, 0.356, 10.167], [0.621, 4.986, 12.741], [1.116, 0.447, 8.288], [3.862, 2.215, 12.36], [8.209, 4.13, 6.679], [3.106, 8.949, 5.259], [7.59, 9.144, 12.062], [4.554, 4.292, 11.354], [6.056, 2.528, 10.19], [5.837, 0.612, 12.029], [8.014, 2.541, 6.911], [8.266, 6.064, 8.579], [9.016, 8.405, 12.135], [0.682, 6.831, 7.454], [0.907, 7.991, 6.376], [1.878, 0.595, 11.952], [3.176, 8.025, 12.584], [1.533, 2.036, 8.272], [6.603, 10.05, 11.152], [8.243, 2.182, 8.483], [1.751, 5.414, 10.418], [2.145, 10.183, 7.294], [6.48, 2.259, 6.503], [2.562, 1.958, 11.405], [10.131, 0.107, 7.724], [10.202, 5.732, 6.798], [6.371, 3.017, 12.83], [7.892, 6.78, 6.086], [8.597, 5.654, 7.029], [3.987, 2.076, 7.313], [8.492, 9.428, 5.847], [9.873, 4.928, 10.3], [4.818, 5.899, 11.058], [4.005, 6.297, 9.681], [8.439, 2.675, 11.183], [5.31, 1.259, 6.944], [0.48, 10.253, 5.288], [3.317, 1.828, 9.945], [3.064, 2.584, 8.511], [0.924, 10.254, 9.718], [3.79, 6.516, 12.254], [2.675, 5.5, 9.146], [1.251, 9.79, 11.246], [0.675, 4.521, 11.224], [1.639, 0.138, 17.626], [0.742, 6.085, 15.345], [1.899, 9.245, 21.602], [9.406, 8.492, 16.573], [8.708, 1.509, 15.656], [3.528, 0.022, 19.819], [8.897, 9.245, 21.601], [3.734, 9.824, 17.211], [2.077, 6.853, 19.38], [3.649, 8.919, 23.415], [3.666, 5.495, 19.731], [9.044, 5.431, 17.636], [-0.035, 10.412, 19.727], [1.895, 1.272, 21.401], [0.083, 3.908, 18.212], [3.287, 5.821, 15.833], [1.789, 8.09, 16.726], [5.398, 3.994, 21.601], [7.181, 0.512, 19.812], [8.899, 3.997, 21.604], [5.503, 6.735, 19.233], [8.921, 0.378, 17.56], [3.648, 1.226, 23.355], [0.147, 6.478, 23.365], [3.65, 10.358, 21.884], [9.192, 7.705, 13.54], [7.148, 6.477, 23.36], [1.899, 3.997, 21.599], [0.195, 7.805, 19.096], [5.039, 9.102, 15.882], [5.512, 10.006, 18.18], [5.251, 1.203, 19.266], [0.151, 3.667, 23.414], [7.208, 5.384, 19.756], [5.398, 7.773, 22.991], [0.147, 10.36, 21.885], [7.264, 4.204, 17.692], [7.147, 3.667, 23.416], [0.328, 2.432, 19.51], [0.147, 8.921, 23.414], [8.896, 1.273, 21.404], [3.644, 2.691, 19.744], [1.59, 1.698, 15.856], [5.63, 5.538, 17.675], [3.088, 0.426, 15.333], [8.971, 1.327, 19.378], [8.918, 6.592, 19.264], [8.897, 7.773, 22.991], [8.899, 6.524, 21.407], [3.65, 6.477, 23.363], [5.398, 2.522, 22.99], [5.396, 1.272, 21.404], [0.148, 1.227, 23.357], [2.162, 1.486, 19.254], [7.146, 8.918, 23.415], [3.706, 7.855, 18.737], [5.396, 6.52, 21.407], [10.23, 2.868, 16.363], [8.898, 2.522, 22.99], [1.897, 7.774, 22.994], [5.927, 2.881, 18.314], [0.094, 5.285, 19.798], [0.148, 5.112, 21.892], [5.399, 9.244, 21.598], [3.649, 5.111, 21.889], [7.149, 1.226, 23.361], [0.048, 9.456, 17.9], [7.149, 5.109, 21.889], [1.897, 6.524, 21.41], [1.898, 2.522, 22.986], [7.149, 10.36, 21.887], [3.648, 3.668, 23.414], [3.879, 1.323, 17.637], [8.661, 3.132, 18.649], [3.9, 3.947, 17.975], [7.717, 3.328, 15.986], [0.057, 0.411, 15.294], [2.589, 5.221, 13.844], [1.666, 5.638, 17.813], [1.746, 3.249, 14.616], [7.604, 6.136, 12.393], [9.272, 9.956, 9.416], [7.145, 0.35, 15.322], [0.281, 8.563, 14.799], [1.889, 2.939, 17.6], [7.258, 7.739, 18.762], [7.096, 9.234, 16.901], [9.936, 4.375, 14.664], [5.014, 10.587, 14.199], [10.276, 9.443, 11.853]]}, "run_times": ["melt and quench of 2 cells with the learned potential PET-MAD, 64 runs (162 atoms): 2,185 to 7,418 s each on 4 vCPUs (AMD EPYC, Intel Xeon).", "r²SCAN relaxation in VASP, 126 runs (162 atoms): 1,263 to 5,955 s each on 16 vCPUs (AMD EPYC, Intel Xeon).", "HSE06 single point in VASP, 4 runs (162 atoms): 1,555 to 2,656 s each on 16 vCPUs (AMD EPYC)."]}